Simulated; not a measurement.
{"formula": "Ba5AlI5", "space_group": "C2/m", "property": "Bader charges", "method": {"name": "r²SCAN+rVV10, with Bader's analysis of the density", "program": "our DFT code", "known_error": "In our tests on over 100 crystals, our DFT code's and VASP's mean charges of an element differed by 0.01 e in the median, and by about 0.3 e at most, in perchlorates, where our DFT code's match a calculation with all the electrons."}, "notes": ["Sites are numbered by element in the order of the structure's list, and are given only where an element's atoms differ by 0.05 e or more.", "A Bader charge is not an oxidation state: in a salt it's usually smaller, and in an alloy it also counts how the atoms share the space.", "Our own script averages the atoms' charges, and gives any maximum of the density on a bond between two like atoms of a non-metal or metalloid to those atoms.", "Electrons between the atoms, as in an electride, count as an atom's unless the density has a maximum there.", "The values leave out spin–orbit coupling."], "structure": {"cell": {"a": 15.808, "b": 6.982, "c": 10.022, "beta": 109.04}, "sites": [["Ba", "2a", 0, 0, 0], ["Ba", "4i", 0.3455, 0, 0.684], ["Ba", "4i", 0.3441, 0, 0.1573], ["Al", "2b", 0, 0.5, 0], ["I", "2d", 0, 0.5, 0.5], ["I", "4i", 0.166, 0, 0.8236], ["I", "4i", 0.1799, 0, 0.34]], "relaxed_in": "r²SCAN+rVV10", "starting_structure": "a calculated one from the Alexandria database"}, "values": {"mean_charges_e": {"Ba": 1.27, "Al": -2.12, "I": -0.85}, "charges_of_unlike_sites_e": {"Ba1": 1.23, "Ba2": 1.29, "Ba3": 1.28}, "mean_basin_volumes_Å3": {"Ba": 32.3, "Al": 61.9, "I": 57.4}}, "ground_state": {"method": "r²SCAN+rVV10", "program": "our DFT code", "energy_above_hull_meV_per_atom": 39, "magnetic_order": "none"}, "notes_on_the_results": {"notes": ["The basins leave out 2% of the cell, where the density is under 0.001 electrons per bohr³."]}, "run_times": {"this_property": ["Our DFT code, r²SCAN+rVV10 single point with Bader charges (11 atoms, 200 k-points): 75 s on 16 vCPUs (Intel Xeon)."]}}